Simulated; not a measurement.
{"formula": "SrRhIrAs2", "space_group": "I-4m2", "property": "relaxed structure and formation energy", "method": {"name": "r²SCAN", "program": "dft", "known_error": "On compounds other than oxides and halides in our tests, it missed measured formation enthalpies by 0.06 eV per atom and volumes by 1.6% on average. Its competing phases and elements may have used any of our builds. Put on one zero, their energies agreed within 0.13 meV per atom in nine of ten, but about one magnetic run in fifty ended in another state."}, "notes": ["A learned potential took the relaxation's first steps, and DFT finished it. No distortion of lower symmetry was looked for, except any that an order of spins or orbitals brings, so the crystal may be unstable against one.", "The values with spin–orbit coupling rest on a further run, with no atom moved. All the others leave it out.", "The hull is built from a list of measured and predicted phases of these elements, in the same method. Most of those were relaxed by a learned potential and then loosely by DFT, which in a few left the potential's cell as it was.", "In our tests the cohesive energies of 22 transition metals missed by 0.4 eV per atom on average, and a compound carries its elements' errors in proportion.", "The states at the Fermi level are averaged over about 0.1 eV.", "The formation energy is relative to fcc Sr (ferromagnetic in r²SCAN, unlike the real metal; the moments lower that metal by about 8 meV per Sr atom), fcc Rh, fcc Ir and black As (not its usual form).", "Our list of phases has no other structure of this formula, so none was compared."], "structure": {"cell": {"a": 4.042, "c": 12.282}, "sites": [["Sr", "2a", 0, 0, 0], ["Rh", "2c", 0, 0.5, 0.25], ["Ir", "2d", 0, 0.5, 0.75], ["As", "4e", 0, 0, 0.3633]], "relaxed_in": "r²SCAN", "before_relaxation": {"source": "a calculated one from the Alexandria database", "space_group": "I-4m2", "cell": {"a": 4.082, "c": 12.24}, "sites": [["Sr", "2a", 0, 0, 0], ["Rh", "2c", 0, 0.5, 0.25], ["Ir", "2d", 0, 0.5, 0.75], ["As", "4e", 0, 0, 0.3651]]}}, "values": {"formation_energy_eV_per_atom": -0.8, "energy_above_hull_meV_per_atom": 7, "cohesive_energy_eV_per_atom": 4.82, "band_gap_eV": 0.0, "states_at_fermi_level_per_eV_per_atom": 0.41, "unenhanced_sommerfeld_coefficient_mJ_per_K2_per_mol_of_atoms": 0.97, "density_g_per_cm3": 8.82, "volume_Å3_per_atom": 20.06, "magnetic_order": "none", "formation_energy_with_spin_orbit_eV_per_atom": -0.791, "band_gap_with_spin_orbit_eV": 0.0, "states_at_fermi_level_with_spin_orbit_per_eV_per_atom": 0.43, "dimensions_of_bonding": 3, "is_polar": false, "nearest_neighbours_Å": {"Ir–As": 2.45, "Rh–As": 2.45, "Sr–As": 3.31}, "neighbours": {"Sr": "8 As at 3.31 Å [SrAs₈ cube]", "Rh": "4 As at 2.45 Å and 4 Ir at 2.86 Å [RhAs₄ tetrahedron]", "Ir": "4 As at 2.45 Å and 4 Rh at 2.86 Å [IrAs₄ tetrahedron]", "As": "2 Rh at 2.45 Å, 2 Ir at 2.45 Å and 4 Sr at 3.31 Å"}, "shortest_distances_of_other_pairs_Å": {"Sr–Rh": 3.68, "Sr–Ir": 3.68}, "lowest_mixture_of_other_formulas": [{"formula": "SrIr2As2", "space_group": "P3_221", "share_of_atoms": 0.5, "formation_energy_eV_per_atom": -0.725, "structure_is_by_analogy": true}, {"formula": "SrRh2As2", "space_group": "I4/mmm", "share_of_atoms": 0.5, "formation_energy_eV_per_atom": -0.89, "structure_is_from": "the Materials Project"}], "energy_above_that_mixture_meV_per_atom": 7}, "notes_on_the_results": {"notes": ["Through its 8 As, Sr shares faces with 4 Sr, edges with 4 Sr, 4 Rh and 4 Ir, and corners with 8 Rh and 8 Ir. Through its 4 As, Rh shares edges with 4 Sr and 4 Ir, and corners with 8 Sr and 4 Rh (Rh–As–Rh 111°). Through its 4 As, Ir shares edges with 4 Sr and 4 Rh, and corners with 8 Sr and 4 Ir (Ir–As–Ir 111°).", "No lower state came from starting with parallel or opposed spins."]}, "run_times": {"relaxation_and_ground_state": ["The learned potential PET-MAD, first guess at the structure, which DFT may not use (5 atoms): 11 s on 4 vCPUs (AMD EPYC).", "r²SCAN single point, 8 runs: from 7 s (5 atoms, 288 k-points, light settings) to 31 s (10 atoms, 144 k-points, spin-polarised, light settings) on 4 vCPUs (AMD EPYC), summing to 1.9 min.", "r²SCAN single point (10 atoms, 144 k-points, spin-polarised, light settings): 11 s on 16 vCPUs (AMD EPYC).", "r²SCAN relaxation (5 atoms, 400 k-points, 4 steps): 12 s on 4 vCPUs (AMD EPYC).", "r²SCAN single point with band energies (5 atoms, 512 k-points, bands at 187 k-points): 25 s on 4 vCPUs (AMD EPYC).", "r²SCAN single point with density of states (5 atoms, 243 k-points, 1,944-point k-mesh for the density of states): 13 s on 4 vCPUs (AMD EPYC).", "r²SCAN+SOC single point with density of states (5 atoms, 243 k-points, 1,944-point k-mesh for the density of states): 20 s on 16 vCPUs (AMD EPYC).", "Together these used 20 vCPU-minutes."]}}